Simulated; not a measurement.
{"formula": "Y4RuTe3", "space_group": "Cmmm", "property": "relaxed structure and formation energy", "method": {"name": "r²SCAN+rVV10", "program": "dft"}, "notes": ["A learned potential took the relaxation's first steps, and DFT finished it. No distortion of lower symmetry was looked for, except any that an order of spins or orbitals brings, so the crystal may be unstable against one.", "The values with spin–orbit coupling rest on a further run, with no atom moved. All the others leave it out.", "The hull is built from a list of measured and predicted phases of these elements, in the same method. Most of those were relaxed by a learned potential and then loosely by DFT, which in a few left the potential's cell as it was.", "In our tests the cohesive energies of 22 transition metals missed by 0.4 eV per atom on average, and a compound carries its elements' errors in proportion.", "The states at the Fermi level are averaged over about 0.1 eV.", "A label such as Y1 counts that element's sites, in the structure's order.", "The formation energy is relative to hcp Y (ferromagnetic in r²SCAN+rVV10, unlike the real metal; the moments lower that metal by about 40 meV per Y atom), hcp Ru and trigonal Te.", "Our list of phases has no other structure of this formula, so none was compared."], "values": {"formation_energy_eV_per_atom": -1.228, "energy_above_hull_meV_per_atom": 75, "cohesive_energy_eV_per_atom": 5.18, "band_gap_eV": 0.0, "states_at_fermi_level_per_eV_per_atom": 0.62, "unenhanced_sommerfeld_coefficient_mJ_per_K2_per_mol_of_atoms": 1.45, "density_g_per_cm3": 6.18, "volume_Å3_per_atom": 28.21, "magnetic_order": "none", "formation_energy_with_spin_orbit_eV_per_atom": -1.221, "band_gap_with_spin_orbit_eV": 0.0, "states_at_fermi_level_with_spin_orbit_per_eV_per_atom": 0.62, "dimensions_of_bonding": 3, "is_polar": false, "nearest_neighbours_Å": {"Y–Ru": 2.61, "Y–Te": 3.06}, "neighbours": {"Y1": "2 Ru at 2.87 Å and 4 Te (2 at 3.06 and 2 at 3.22 Å)", "Y2": "1 Ru at 2.61 Å and 5 Te (4 at 3.07 and 1 at 3.50 Å)", "Ru": "6 Y (2 at 2.61 and 4 at 2.87 Å) [octahedron, uneven bonds]", "Te1": "6 Y (4 at 3.22 and 2 at 3.50 Å)", "Te2": "6 Y (2 at 3.06 and 4 at 3.07 Å)"}, "shortest_distances_of_other_pairs_Å": {"Y–Y": 3.88}, "lowest_mixture_of_other_formulas": [{"formula": "Y6RuTe5", "space_group": "C2/m", "share_of_atoms": 0.9, "formation_energy_eV_per_atom": -1.413, "structure_is_by_analogy": true}, {"formula": "Y3Ru2", "space_group": "I4/mmm", "share_of_atoms": 0.062, "formation_energy_eV_per_atom": -0.315, "structure_is_by_analogy": true}, {"formula": "YRu2", "space_group": "P6_3/mmc", "share_of_atoms": 0.037, "formation_energy_eV_per_atom": -0.301, "structure_is_from": "the Materials Project"}], "energy_above_that_mixture_meV_per_atom": 75}, "structure": {"cell": {"a": 8.881, "b": 12.221, "c": 4.159}, "sites": [["Y", "4g", 0.2768, 0, 0], ["Y", "4j", 0, 0.2864, 0.5], ["Ru", "2c", 0.5, 0, 0.5], ["Te", "2d", 0, 0, 0.5], ["Te", "4e", 0.25, 0.25, 0]], "relaxed_in": "r²SCAN+rVV10", "before_relaxation": {"source": "a calculated one from the Alexandria database", "space_group": "Cmmm", "cell": {"a": 8.887, "b": 12.307, "c": 4.209}, "sites": [["Y", "4g", 0.2815, 0, 0], ["Y", "4j", 0, 0.2823, 0.5], ["Ru", "2c", 0.5, 0, 0.5], ["Te", "2d", 0, 0, 0.5], ["Te", "4e", 0.25, 0.25, 0]]}}, "notes_on_the_results": {"notes": ["Through its 4 Te, Y1 shares edges with 5 Y, and corners with 10 Y (Y–Te–Y 78 to 180°). Through its 5 Te, Y2 shares edges with 8 Y, and corners with 9 Y (Y–Te–Y 78 to 180°). That count leaves out Ru.", "No lower state came from starting with parallel or opposed spins."], "on_the_method": {"known_error": "On compounds with a large volume per atom in our tests, it missed measured formation enthalpies by 0.06 eV per atom and volumes by 1.7% on average. Its competing phases and elements may have used any of our builds. Put on one zero, their energies agreed within 0.13 meV per atom in nine of ten, but about one magnetic run in fifty ended in another state."}}, "run_times": {"relaxation_and_ground_state": ["The learned potential PET-MAD, first guess at the structure, which DFT may not use (8 atoms): 10 s on 4 vCPUs (AMD EPYC).", "r²SCAN+rVV10 single point, 7 runs (8 atoms): from 10 s (144 k-points, light settings) to 25 s (144 k-points, spin-polarised, light settings) on 4 vCPUs (AMD EPYC), summing to 2.1 min.", "r²SCAN+rVV10 single point, 4 runs (spin-polarised, light settings): from 17 s (8 atoms, 144 k-points) to 25 s (16 atoms, 72 k-points) on 16 vCPUs (AMD EPYC), summing to 78 s.", "r²SCAN+rVV10 relaxation (8 atoms, 168 k-points, 7 steps): 10 s on 16 vCPUs (AMD EPYC).", "r²SCAN+rVV10 single point with band energies (8 atoms, 224 k-points, bands at 183 k-points): 13 s on 16 vCPUs (AMD EPYC).", "r²SCAN+rVV10 single point with density of states (8 atoms, 105 k-points, 840-point k-mesh for the density of states): 9 s on 16 vCPUs (AMD EPYC).", "r²SCAN+rVV10+SOC single point with density of states (8 atoms, 105 k-points, 840-point k-mesh for the density of states): 30 s on 16 vCPUs (AMD EPYC).", "Together these used 46 vCPU-minutes."]}}